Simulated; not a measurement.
{"formula": "KLiPu2Cl8", "space_group": "P2/m", "property": "effective masses", "method": {"name": "r²SCAN+rVV10 without spin–orbit coupling or phonons, as the bare bands' conductivity masses, averaged over each edge's carriers at 300 K", "program": "The DFT code and BoltzTraP2 26.3.1"}, "notes": ["A carrier's mass is the harmonic mean over directions.", "The distance to the next band is the least at one k-point, among the states within 0.1 eV of the edge.", "The moments are held in their order, which a real crystal may have lost at 300 K. Another order, even of nearly the same energy, can halve or double a heavy mass.", "Values are capped at 50 mₑ. A heavier mass is only rough, and the interpolation's noise can make it far too light.", "In reality an actinide's 5f bands are much changed by spin–orbit coupling and by correlation, which are left out, so the figures for any edge that is made of them are only a rough guide.", "Coordinates of k are in the reciprocal axes of the conventional cell.", "The remaining notes are on the crystal's structure and ground state.", "A partly filled 5f shell has several states in r²SCAN, and a calculation can end in one that is up to 0.1 eV per atom above the lowest, with another gap and another ranking of the magnetic orders.", "r²SCAN puts the filled 5f levels of plutonium too high and the empty ones too low, so the real gap may be much wider than r²SCAN's, as it was by 1.5 to 2 eV in our tests of three dioxides.", "With spin–orbit coupling a gap in r²SCAN+rVV10 is usually too narrow, so it needn't be nearer the real one than the gap without.", "r²SCAN+rVV10 can choose the wrong magnetic order, or give one to a crystal that really has none."], "caution": "Some of these results are doubtful; see the notes after them.", "values": {"electron_mass_mₑ": "over 50", "electron_masses_by_direction_mₑ": {"along b": 37, "at 18° from a": "over 50", "at 18° from the normal to the ab plane": "over 50"}, "electron_density_of_states_mass_mₑ": 21, "effective_density_of_conduction_states_at_300_K_per_cm3": 2.4e+21, "conduction_bottom_at": "zone-boundary point k = (0.5, 0, 0)", "distance_to_the_next_conduction_band_of_its_spin_eV": 0.16, "hole_mass_mₑ": "over 50", "hole_masses_by_direction_mₑ": {"along a": "over 50", "normal to the ab plane": "over 50", "along b": "over 50"}, "hole_density_of_states_mass_mₑ": 32, "effective_density_of_valence_states_at_300_K_per_cm3": 4.6e+21, "valence_top_at": "zone-boundary point k = (0, 0.5, 0)", "distance_to_the_next_valence_band_of_its_spin_eV": 0.1}, "structure": {"cell": {"a": 6.275, "b": 8.552, "c": 6.414, "beta": 93.6}, "sites": [["K", "1a", 0, 0, 0], ["Li", "1b", 0, 0.5, 0], ["Pu", "2l", 0.5, 0.2592, 0.5], ["Cl", "2m", 0.2733, 0, 0.6271], ["Cl", "2n", 0.2646, 0.5, 0.6556], ["Cl", "4o", 0.2413, 0.2841, 0.1562]], "relaxed_in": "r²SCAN+rVV10", "starting_structure": "a calculated one from the Alexandria database"}, "ground_state": {"method": "r²SCAN+rVV10", "program": "dft", "energy_above_hull_meV_per_atom": 94, "magnetic_order": "antiferromagnetic"}, "notes_on_the_results": {"notes": ["Electrons, whose edge lies at the zone-boundary point k = (0.5, 0, 0): 37.4 mₑ along b, 220 at 18° from a and 300 at 18° from the normal to the ab plane, with a harmonic mean of 87. Their density-of-states mass, with all bands and valleys, is 20.7 mₑ. At the edge's own wavevector, the next band of its spin lies 0.19 eV higher. Among the states within 0.1 eV of the edge, that vertical distance falls to about 0.16 eV.", "The valence band comes within 0.02 eV of its top at the zone-boundary point k = (0.5, 0, 0) too.", "Holes, whose edge lies at the zone-boundary point k = (0, 0.5, 0): 690 mₑ along a, 1800 normal to the ab plane and 32000 along b, with a harmonic mean of 1500. Their band comes within 0.02 eV of that edge at the zone-boundary point k = (0.5, 0, 0), where the gap counts as direct. Their density-of-states mass, with all bands and valleys, is 32.1 mₑ. At the edge's own wavevector, the next band of its spin lies 0.13 eV lower. Among the states within 0.1 eV of the edge, that vertical distance falls to about 0.10 eV.", "The gap of these bands, 1.09 eV, is well under HSE06's, 3.65, so their edges may be other states than the real ones, or have other shapes.", "The remaining notes are on the crystal's structure and ground state.", "The ground state's moments on plutonium are the spins alone, without the orbital moments that spin–orbit coupling brings. The real moments on plutonium, and their order, may be quite different, or they may vanish."], "on_the_method": {"known_error": "We have no test on magnets or on bands as narrow as its electrons' and holes', whose masses depend strongly on the functional, and whose real carriers often hop as small polarons."}}, "run_times": {"this_property": ["r²SCAN+rVV10 single point with band energies, 4 runs (12 atoms, 108 k-points, spin-polarised): from 80 s (bands at 40 k-points) to 2.8 min (bands at 320 k-points) on 16 vCPUs (Intel Xeon), summing to 7.8 min.", "BoltzTraP2, band interpolation and Boltzmann transport (12 atoms, 10 bands, 52 irreducible k-points): 6 s on 4 vCPUs (AMD EPYC).", "Together these used 2.1 vCPU-hours."]}}